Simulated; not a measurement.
{"formula": "C22H12N6NiS4", "space_group": "P-1", "property": "refractive index and optical absorption", "method": {"name": "r²SCAN+rVV10 by independent particles, moved to HSE06's gap, without excitons, local fields, phonons or spin–orbit coupling", "program": "dft", "known_error": "Our tests don't cover a spectrum that fails its checks."}, "notes": ["HSE06 can open a false gap in a magnetic chalcogenide, pnictide or intermetallic compound of V, Cr, Fe, Co or Ni that is really a metal, or make a real gap far too wide: in one of our tests three times the measured one.", "The remaining notes are on the crystal's structure and ground state.", "r²SCAN+rVV10 can choose the wrong magnetic order, or give one to a crystal that really has none."], "caution": "Some of these results are doubtful; see the notes after them.", "values": {"refractive_index_at_589_nm": null, "onset_of_direct_absorption_at_1_per_μm_eV": null}, "structure": {"cell": {"a": 7.261, "b": 8.066, "c": 10.028, "alpha": 71.97, "beta": 81.95, "gamma": 71.64}, "sites": [["Ni", "1a", 0, 0, 0], ["C", "2i", 0.0076, 0.7162, 0.4366], ["C", "2i", 0.1789, 0.2282, 0.6147], ["C", "2i", 0.1947, 0.2945, 0.7249], ["C", "2i", 0.3007, 0.4025, 0.1492], ["C", "2i", 0.3032, 0.7612, 0.8383], ["C", "2i", 0.3146, 0.0368, 0.4542], ["C", "2i", 0.3403, 0.1136, 0.5574], ["C", "2i", 0.4001, 0.4181, 0.2501], ["C", "2i", 0.4003, 0.6635, 0.7437], ["C", "2i", 0.4097, 0.7762, 0.9389], ["C", "2i", 0.4696, 0.9269, 0.3983], ["N", "2i", 0.1623, 0.6659, 0.4794], ["N", "2i", 0.2039, 0.3484, 0.8179], ["N", "2i", 0.3965, 0.3078, 0.0587], ["H", "2i", 0.1462, 0.4637, 0.1359], ["H", "2i", 0.1698, 0.0642, 0.4202], ["H", "2i", 0.32, 0.3059, -0.0202], ["H", "2i", 0.3232, 0.4945, 0.3226], ["H", "2i", 0.3202, 0.6518, 0.6653], ["H", "2i", 0.4463, 0.867, 0.3213], ["S", "2i", 0.0554, 0.864, 0.8396], ["S", "2i", 0.2976, 0.8927, 0.0584]], "relaxed_in": "r²SCAN+rVV10", "starting_structure": "a measured one from the Crystallography Open Database"}, "ground_state": {"method": "r²SCAN+rVV10", "program": "dft", "energy_above_hull_meV_per_atom": 278, "magnetic_order": "antiferromagnetic"}, "notes_on_the_results": {"notes": ["The unshifted direct gap is under 0.15 eV. The dipoles grow as one over that gap, and a shift doesn't shrink them, so the absorption near the edge can be far too high. So none of the figures in these notes is given as a value.", "Optical spectrum by independent particles, in the DFT code with r²SCAN+rVV10, without excitons, local fields, phonons or spin–orbit coupling. Every transition is moved up by 0.30 eV, which makes the least direct gap 0.44 eV, as in HSE06. The band gap in HSE06 is 0.41 eV, and without phonons nothing is absorbed between the two.", "The transition across r²SCAN+rVV10's least direct gap is weak: its Kane energy 2|p|²/m is 0.06 eV, as a mean over polarisations. No transition at that point up to 3.0 eV higher has a mean Kane energy of 1 eV. But absorption is strong just above that gap, from transitions at other k-points, so this one doesn't describe the edge, which is given no Kane energy.", "Averaged over polarisations, absorption reaches 1 per μm (10⁴ cm⁻¹) at 0.44 eV, which is 0.03 eV above the band gap of 0.41 eV, and 10 per μm at 0.49 eV. At 589 nm (2.10 eV) it is 8.7 per μm.", "Some polarisation reaches 1 per μm at 0.44 eV, and at 2.03 eV all of them do, a spread of 1.59 eV. The first polarisation lies at 37° from c and the last at 53° from c, 40° apart. In between, the strongest absorption falls back to 1.6 per μm, at 1.28 eV.", "Up to 7 eV, the mean ε₂, smoothed by 0.1 eV, has 7 peaks, of which the lowest in energy and the most prominent are 9.4 at 0.5 eV, 6.1 at 1.8 eV, 3.8 at 4.6 eV and 3.7 at 6.0 eV.", "With the ions held, the mean permittivity is 9.40 in the static limit, for a long-wave index of 3.07 and a birefringence of 2.181. At 589 nm the mean refractive index is 1.47 (0.72 at 53° from a, 1.52 at 49° from b and 2.44 at 40° from c), with a birefringence of 1.716. That photon's energy lies above the direct gap, so the index there is the real part of a complex one, and can change fast with the wavelength. The mean index rises by 0.3585 from 656 to 486 nm, for an Abbe number of 1.3, which doesn't count, since the crystal absorbs at or near those wavelengths.", "Sunlight (AM1.5G) offers 66.8 mA/cm² above the band gap of 0.41 eV, of which a film 500 nm thick on a mirror, with no reflection at its front, absorbs 64.5. With only the radiative loss of a perfect absorber with that gap, the film's efficiency would be 10.0%.", "The shift exceeds the gap that it corrects, so the strength of the absorption near the edge is uncertain. In a magnet one shift for all transitions is crude, and those within an ion's own shell, which colour many such crystals, are missing.", "The remaining notes are on the crystal's structure and ground state.", "Calculated moments can open a gap as narrow as this crystal's in one that is really a metal, as r²SCAN's do in TaSe₂, though a real gap may also be wider."]}, "run_times": {"this_property": ["HSE06 single point with band energies, 2 runs (90 atoms, 6 k-points, bands at 7 k-points, spin-polarised): 1.9 to 6.7 min each on 32 vCPUs.", "PBEsol+U single point (90 atoms, 4 k-points, spin-polarised): 18 s on 16 vCPUs (AMD EPYC).", "HSE06 single point (90 atoms, 6 k-points, spin-polarised): 56 s on 32 vCPUs (AMD EPYC).", "r²SCAN+rVV10 single point with independent-particle optics (90 atoms, 96 k-points, 421 bands, k·p interpolation between the k-points, spin-polarised): 8.1 min on 16 vCPUs (AMD EPYC).", "r²SCAN+rVV10 single point with independent-particle optics (90 atoms, 96 k-points, 1 k-point for the optics, 110 empty bands, spin-polarised): 26 min on 16 vCPUs (Intel Xeon).", "Together these used 14 vCPU-hours."]}}